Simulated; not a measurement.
{"formula": "Mn2O3F", "space_group": "Amm2", "property": "Bader charges", "method": {"name": "r²SCAN+U (U = 1.7 eV on Mn), with Bader's analysis of the density", "program": "our DFT code", "known_error": "In our tests on over 100 crystals, our DFT code's and VASP's mean charges of an element differed by 0.01 e in the median, and by about 0.3 e at most, in perchlorates, where our DFT code's match a calculation with all the electrons."}, "notes": ["Sites are numbered by element in the order of the structure's list, and are given only where an element's atoms differ by 0.05 e or more.", "A Bader charge is not an oxidation state: in a salt it's usually smaller, and in an alloy it also counts how the atoms share the space.", "Our own script averages the atoms' charges, and gives any maximum of the density on a bond between two like atoms of a non-metal or metalloid to those atoms.", "The remaining notes are on the crystal's structure and ground state.", "In our tests on oxides, the gap in r²SCAN with a U missed measured ones by 0.5 eV on average, and was about as often too wide as too narrow.", "r²SCAN+U can choose the wrong magnetic order, or give one to a crystal that really has none."], "values": {"mean_charges_e": {"Mn": 1.98, "O": -1.08, "F": -0.72}, "charges_of_unlike_sites_e": {"Mn1": 1.91, "Mn2": 2.05, "O1": -1.0, "O2": -1.12}, "mean_basin_volumes_Å3": {"Mn": 7.3, "O": 12.0, "F": 11.6}}, "structure": {"cell": {"a": 2.887, "b": 6.184, "c": 6.99}, "sites": [["Mn", "2a", 0, 0, 0], ["Mn", "2b", 0.5, 0, 0.4695], ["O", "2a", 0, 0, 0.3043], ["O", "4e", 0.5, 0.1989, 0.9854], ["F", "2a", 0, 0, 0.6619]], "relaxed_in": "r²SCAN+U (U = 1.7 eV on Mn)", "starting_structure": "a calculated one from the Materials Project"}, "ground_state": {"method": "r²SCAN+U", "program": "our DFT code", "energy_above_hull_meV_per_atom": 34, "magnetic_order": "antiferromagnetic"}, "run_times": {"this_property": ["Our DFT code, r²SCAN+U single point with Bader charges (12 atoms, 320 k-points, spin-polarised): 55 s on 4 vCPUs (AMD EPYC)."]}}